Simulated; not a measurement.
{"formula": "Bi3In4S10", "space_group": "P-1", "property": "point defect", "of": {"defect": "N on S's site", "site": ["S", "2i", 0.3686, 0.5193, 0.8976]}, "method": {"name": "HSE06 supercell at one k-point, with the atoms held where r²SCAN left them after a search in PBEsol, and corrected for its size", "program": "VASP 6.6.1, with our DFT code for the band gap and the permittivities, and pydefect 0.10.1 for the correction"}, "notes": ["Charges from +3 to −1 were calculated, in a supercell of 136 atoms whose images lie 14.0 Å apart. There, at one mean-value k-point, away from Γ, VASP relaxed 18 defect structures with PBEsol, and then, with r²SCAN, the best at each charge that the defect held. A relaxation stops, often at its first step in the second functional, once it is predicted to gain under 4 meV more in the first or 8 meV in the second, and that gain is counted. One that runs out of steps may have up to 50 meV left. The size correction (after Kumagai and Oba) uses a static permittivity of 32 to 62 by axis. Of three sites it is on the one that is lowest at a charge of −1, by 0.23 and 0.29 eV in PBEsol. Its other charges were started only there, and on another site its levels may differ. Of the 40 sites that S has, only three were calculated.", "Only the nearest neighbours are listed, so longer bonds may be left out.", "The remaining notes are on the crystal's structure and ground state.", "Without spin–orbit coupling, the gap in r²SCAN of a compound of Pb, Bi or Po can be far wider than the real one, as it is in PbTe and Bi₂Te₃.", "With spin–orbit coupling a gap in r²SCAN is usually too narrow, so it needn't be nearer the real one than the gap without."], "caution": "The crystal's structure or ground state is in some doubt; see the notes after the results.", "structure": {"cell": {"a": 7.705, "b": 11.677, "c": 17.923, "alpha": 82.18, "beta": 89.96, "gamma": 89.96}, "sites": [["Bi", "2i", 0.0764, 0.247, 0.1163], ["Bi", "2i", 0.1242, 0.4443, 0.8117], ["Bi", "2i", 0.1271, 0.3099, 0.3659], ["Bi", "2i", 0.3276, 0.751, 0.8837], ["Bi", "2i", 0.3748, 0.5397, 0.1894], ["Bi", "2i", 0.3763, 0.6893, 0.6342], ["In", "2i", 0.1254, 0.0892, 0.7618], ["In", "2i", 0.125, 0.4026, 0.5798], ["In", "2i", 0.1248, 0.957, 0.4153], ["In", "2i", 0.1286, 0.8754, 0.0598], ["In", "2i", 0.3745, 0.0435, 0.5842], ["In", "2i", 0.375, 0.5993, 0.4199], ["In", "2i", 0.3759, 0.9161, 0.2372], ["In", "2i", 0.3786, 0.1277, 0.9457], ["S", "2i", 0.1198, 0.2622, 0.9715], ["S", "2i", 0.1198, 0.4789, 0.1022], ["S", "2i", 0.1225, 0.0453, 0.2725], ["S", "2i", 0.1244, 0.6678, 0.7405], ["S", "2i", 0.1252, 0.1859, 0.6188], ["S", "2i", 0.125, 0.6173, 0.5235], ["S", "2i", 0.1253, 0.8974, 0.5603], ["S", "2i", 0.1249, 0.9797, 0.9133], ["S", "2i", 0.1261, 0.7807, 0.1971], ["S", "2i", 0.1268, 0.543, 0.3305], ["S", "2i", 0.3686, 0.5193, 0.8976], ["S", "2i", 0.3702, 0.7327, 0.0278], ["S", "2i", 0.3723, 0.9556, 0.7275], ["S", "2i", 0.3753, 0.1028, 0.4391], ["S", "2i", 0.3747, 0.2196, 0.8069], ["S", "2i", 0.3753, 0.3836, 0.4767], ["S", "2i", 0.3765, 0.0178, 0.0863], ["S", "2i", 0.3756, 0.3215, 0.257], ["S", "2i", 0.3763, 0.4563, 0.67], ["S", "2i", 0.3756, 0.8163, 0.3804]], "relaxed_in": "r²SCAN", "starting_structure": "a calculated one from the Materials Project"}, "values": {"host_band_gap_eV": 1.58, "stable_charges": [3, -1], "further_charges_may_be_stable": true, "transition_levels": [{"charges": "+3/-1", "above_valence_band_eV": 0.55, "below_conduction_band_eV": 1.03}]}, "ground_state": {"method": "r²SCAN", "program": "our DFT code", "energy_above_hull_meV_per_atom": 9, "magnetic_order": "none"}, "notes_on_the_results": {"notes": ["VASP then ran HSE06 on six of the defect's structures and on the perfect cell, with the atoms held. Those are the states that were stable in r²SCAN or might become so, and the hybrid hasn't tested any other charge. The valence-band top is the perfect cell's highest level, moved by r²SCAN's step from its k-point to the true top, and the gap of 1.6 eV is HSE06's by our DFT code. These values leave out spin–orbit coupling, which narrows the ground state's gap by 0.28 eV.", "As the Fermi level rises through the gap, the defect's charge goes from +3 to −1. (+3/−1) lies 0.55 eV above the valence-band top and 1.03 eV below the conduction-band bottom. It takes more than one electron at once (negative U), and there the charge +2 lies 0.04 eV higher, +1 lies 0.67 eV higher and 0 lies 0.37 eV higher.", "Counting from the valence-band top, the study from r²SCAN's energies, in the same gap, has (+3/−1) at 0.55 eV.", "At a charge of −1, it has 3 Bi at 2.19 to 2.22 Å, where S had 3 Bi at 2.66 to 2.70 Å, and lies 0.4 Å off the site. At a charge of +3, it has 3 Bi at 2.17 to 2.23 Å, where S had 3 Bi at 2.66 to 2.70 Å, and lies 0.5 Å off the site, and 4 Bi atoms have moved 0.8 to 0.9 Å off their sites.", "The remaining notes are on the crystal's structure and ground state.", "The crystal's relaxation began in space group P1 with 68 atoms in the primitive cell, and ended within 0.03 Å of the higher symmetry of space group P-1.", "The ground state's band edges weren't searched for again with spin–orbit coupling, so its gap with that may be too wide."], "on_the_method": {"known_error": "Only two deep acceptors' levels were checked, which were 0.06 and 0.13 eV deeper than measured."}}, "run_times": {"this_property": ["Our DFT code, r²SCAN single point, 2 runs (68 atoms): 26 s (8 k-points) and 80 s (30 k-points) on 16 vCPUs (Intel Xeon).", "Our DFT code, HSE06 single point with band energies (68 atoms, 4 k-points, bands at 3 k-points): 3.8 h on 32 vCPUs (Intel Xeon).", "Our DFT code, r²SCAN single point with band energies (68 atoms, 18 k-points, bands at 4 k-points): 94 s on 16 vCPUs (Intel Xeon).", "Our DFT code, r²SCAN DFPT Γ-point phonons, permittivity and Born charges with their ground state (68 atoms, 12 k-points, further k-points of its own for the field's response): 79 min on 16 vCPUs (Intel Xeon).", "pydefect, finite-size charge corrections, 49 runs: 2 to 8 s each on 4 vCPUs, summing to 2.6 min.", "Its runs, timed or not, include those on the perfect crystal, and the semilocal search for the defect's structures."]}}